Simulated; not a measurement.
{"material": "amorphous Zr₀.₇Zn₀.₃O₁.₇ on 4H-SiC", "family": "amorphous insulators on GaN and silicon carbide", "design": {"channel": "4H-SiC", "host": "Zr", "guest": "Zn", "share": 0.3, "nitrogen": 0}, "what": "one cell of amorphous Zr₀.₇Zn₀.₃O₁.₇", "formula": "Zn12Zr28O68", "method": "Quenched from the melt with the learned potential PET-MAD, which also gave the vibrations, and relaxed with its cell in r²SCAN (our DFT code). The gap with vibrations is from one snapshot, so its difference from the gap at rest is noisy. A gap is at Γ. It passes over one filled level for every 20 anions, and up to as many empty ones that are spread over fewer than ten atoms. The optical permittivity is from r²SCAN in VASP.", "check_against_measurements": {"summary": "Barriers for holes were compared with 18 photoemission values from three groups, mostly of simple oxides on GaN. A change of insulator within one group's values was 0.63 eV off, against 1.03 eV for predicting no change, but among the metal oxides alone it was hardly better than predicting no change. Barriers for electrons failed the same check (1.6 eV off, no better than no change), and oxynitrides, the interface's own dipole and the other properties are unchecked.", "properties": {"barrier for holes": {"bar": "missed, with an error in a change of 0.63 eV, where 0.5 was allowed and predicting no change gives 1.03", "least_change_taken_as_resolved": "0.65 eV"}}, "failed": {"barrier for electrons": "an error in a change of 1.63 eV, against a bar of 0.50 and 1.60 for predicting no change"}}, "known_limit": "Against 12 measured cases on GaN and SiC, ten of this method's conduction edges were within about 0.8 eV, as often high as low. MgO's was about 3 eV too low, and that of an oxide of Al and Ti 1.5 eV too high. So a change in the barrier for electrons between insulators was no better than predicting none.", "caveats": ["By our own rule, a cell is partly crystallised if its cations' strongest Bragg peak is over half a perfect crystal's. Glassy ones have 0.15 to 0.4 of it, and some lie between.", "The hybrid's gaps of these glasses can miss those of real films by about 2 eV either way. Silica's is 9.9 eV against a measured 8.9 (Afanas'ev and Stesmans, 2000), and MgO's barriers on GaN are 2.3 eV for holes and 0.1 for electrons, against a measured 1.2 and 2.8 (Supardan and colleagues, 2019)."], "quench_ps": 14.7, "partly_crystallised": false, "density_g_cm3": 5.325, "optical_permittivity_zz": 4.353, "gap_ev": {"r2scan": 4.003, "hse06": 5.162, "dielectric_dependent_pbe0": 5.713, "dielectric_dependent_pbe0_with_vibrations": 5.471}, "cations": {"Zn": {"anions_around": 4.25, "median_bond_angstrom": 1.988}, "Zr": {"anions_around": 6.571, "median_bond_angstrom": 2.143}}, "largest_force_left_ev_angstrom": 0.02, "structure_from_learned_potential": {"lattice_angstrom": [[11.148, 0.0, 0.0], [0.0, 11.148, 0.0], [0.0, 0.0, 11.148]], "sites_fractional": [["O", 0.996, 0.7557, 0.4477], ["Zn", 0.2044, 0.4815, 0.3262], ["O", 0.0797, 0.4059, 0.6143], ["O", 0.9621, 0.1711, 0.6721], ["Zr", 0.4794, 0.11, 0.0937], ["Zn", 0.4484, 0.4633, 0.4567], ["O", 0.4073, 0.071, 0.9007], ["O", 0.7591, 0.7172, 0.4199], ["Zn", 0.4829, 0.6435, 0.9462], ["O", 0.9301, 0.6073, 0.2642], ["O", 0.9062, 0.0782, 0.9457], ["Zr", 0.6218, 0.845, 0.1165], ["Zr", 0.4148, 0.8908, 0.8909], ["O", 0.646, 0.0942, 0.0083], ["O", 0.6418, 0.0922, 0.6884], ["O", 0.366, 0.611, 0.0756], ["Zr", 0.6506, 0.9213, 0.6345], ["Zr", 0.6722, 0.3474, 0.2954], ["O", 0.3456, 0.8663, 0.49], ["O", 0.3457, 0.2343, 0.0546], ["O", 0.9674, 0.2799, 0.1076], ["O", 0.835, 0.9114, 0.6175], ["O", 0.1663, 0.1775, 0.2379], ["O", 0.7668, 0.3953, 0.134], ["O", 0.8474, 0.5151, 0.798], ["Zr", 0.4357, 0.9369, 0.3395], ["Zr", 0.7305, 0.4656, 0.9423], ["O", 0.4122, 0.6284, 0.7738], ["O", 0.9803, 0.0623, 0.1884], ["O", 0.7624, 0.3345, 0.6327], ["O", 0.6223, 0.2202, 0.4173], ["O", 0.8546, 0.5769, 0.0209], ["O", 0.4496, 0.9301, 0.0803], ["Zr", 0.2154, 0.2727, 0.5762], ["Zr", 0.7075, 0.5119, 0.637], ["Zr", 0.9245, 0.3205, 0.5586], ["O", 0.0321, 0.8361, 0.2041], ["O", 0.2672, 0.8806, 0.2709], ["O", 0.8613, 0.1503, 0.4614], ["O", 0.2226, 0.6788, 0.5725], ["Zr", 0.3203, 0.2299, 0.8603], ["O", 0.3058, 0.3581, 0.7077], ["Zr", 0.1348, 0.8222, 0.82], ["Zr", 0.0497, 0.1082, 0.8225], ["O", 0.5014, 0.2798, 0.8311], ["O", 0.2886, 0.8773, 0.7265], ["O", 0.5332, 0.41, 0.6015], ["O", 0.0754, 0.4867, 0.0224], ["Zr", 0.1626, 0.3029, 0.1014], ["Zn", 0.2582, 0.9996, 0.5992], ["O", 0.8658, 0.3585, 0.3694], ["Zr", 0.4525, 0.4463, 0.7686], ["Zr", 0.717, 0.0621, 0.3645], ["Zn", 0.6189, 0.2424, 0.5907], ["O", 0.4821, 0.6421, 0.4957], ["O", 0.7089, 0.703, 0.6485], ["Zr", 0.877, 0.729, 0.5854], ["Zr", 0.1753, 0.7813, 0.4199], ["O", 0.4932, 0.7784, 0.2642], ["Zr", 0.87, 0.7851, 0.2774], ["O", 0.1569, 0.6155, 0.8294], ["O", 0.5213, 0.4826, 0.2785], ["Zr", 0.9769, 0.6029, 0.8859], ["Zr", 0.807, 0.1873, 0.0521], ["O", 0.5901, 0.954, 0.4701], ["O", 0.8829, 0.5357, 0.5658], ["O", 0.6235, 0.5065, 0.796], ["Zr", 0.9756, 0.9286, 0.0559], ["Zn", 0.634, 0.1689, 0.8448], ["O", 0.0601, 0.9598, 0.7024], ["O", 0.7576, 0.2898, 0.9128], ["Zn", 0.3047, 0.2113, 0.3445], ["O", 0.8503, 0.9418, 0.3779], ["O", 0.9937, 0.7743, 0.9448], ["O", 0.345, 0.4201, 0.9302], ["Zr", 0.9659, 0.0214, 0.5442], ["Zn", 0.1316, 0.9962, 0.2655], ["Zr", 0.3906, 0.7374, 0.6266], ["Zn", 0.1232, 0.5653, 0.659], ["Zn", 0.8578, 0.5359, 0.3976], ["Zr", 0.4408, 0.4146, 0.1051], ["O", 0.6068, 0.9912, 0.2357], ["O", 0.2152, 0.1455, 0.7255], ["O", 0.2762, 0.7979, 0.9424], ["O", 0.1418, 0.2364, 0.9272], ["Zn", 0.3141, 0.7329, 0.1809], ["O", 0.1141, 0.973, 0.9316], ["O", 0.3146, 0.1358, 0.5058], ["Zr", 0.6033, 0.6462, 0.3487], ["O", 0.0693, 0.2237, 0.463], ["O", 0.5709, 0.5088, 0.0155], ["O", 0.6997, 0.7034, 0.2016], ["O", 0.6827, 0.4908, 0.4288], ["Zn", 0.2385, 0.5601, 0.969], ["O", 0.4043, 0.0972, 0.2651], ["O", 0.5106, 0.8556, 0.7195], ["O", 0.2997, 0.3742, 0.4359], ["O", 0.7781, 0.1826, 0.237], ["Zr", 0.978, 0.2176, 0.2964], ["O", 0.2239, 0.648, 0.314], ["O", 0.2821, 0.4121, 0.185], ["Zr", 0.938, 0.4709, 0.15], ["O", 0.1136, 0.969, 0.4497], ["O", 0.5694, 0.7912, 0.9497], ["O", 0.553, 0.2778, 0.1633], ["O", 0.9986, 0.708, 0.7171], ["O", 0.8066, 0.8839, 0.1166], ["O", 0.07, 0.3898, 0.2614]]}, "structure_after_r2scan": {"lattice_angstrom": [[11.302, 0.002, -0.263], [0.002, 11.176, -0.065], [-0.263, -0.065, 10.935]], "sites_fractional": [["O", 0.9904, 0.7818, 0.4627], ["Zn", 0.2122, 0.4913, 0.3219], ["O", 0.0874, 0.3987, 0.6297], ["O", 0.9628, 0.1577, 0.6652], ["Zr", 0.4825, 0.1133, 0.0915], ["Zn", 0.4538, 0.4615, 0.46], ["O", 0.4067, 0.0707, 0.8954], ["O", 0.76, 0.7154, 0.4213], ["Zn", 0.4779, 0.6471, 0.9533], ["O", 0.9371, 0.614, 0.2775], ["O", 0.9046, 0.0588, 0.9303], ["Zr", 0.6209, 0.8518, 0.1166], ["Zr", 0.4113, 0.8917, 0.8877], ["O", 0.6488, 0.0825, 0.0086], ["O", 0.633, 0.1016, 0.6927], ["O", 0.3703, 0.6089, 0.0828], ["Zr", 0.6431, 0.9325, 0.6396], ["Zr", 0.6759, 0.3539, 0.2926], ["O", 0.3393, 0.865, 0.4868], ["O", 0.3425, 0.2326, 0.0562], ["O", 0.9569, 0.2885, 0.1055], ["O", 0.8219, 0.9124, 0.6205], ["O", 0.1606, 0.1778, 0.2325], ["O", 0.7632, 0.4275, 0.1503], ["O", 0.8518, 0.4944, 0.8041], ["Zr", 0.4316, 0.9407, 0.3393], ["Zr", 0.7323, 0.4619, 0.951], ["O", 0.4125, 0.6232, 0.7719], ["O", 0.9665, 0.0687, 0.1744], ["O", 0.7727, 0.3272, 0.6276], ["O", 0.629, 0.225, 0.4169], ["O", 0.8602, 0.5803, 0.0203], ["O", 0.4484, 0.933, 0.0793], ["Zr", 0.223, 0.2733, 0.571], ["Zr", 0.7181, 0.5034, 0.6409], ["Zr", 0.9335, 0.3142, 0.5624], ["O", 0.0309, 0.844, 0.2183], ["O", 0.2645, 0.8888, 0.2618], ["O", 0.8753, 0.1466, 0.4508], ["O", 0.2151, 0.6772, 0.563], ["Zr", 0.317, 0.2296, 0.8596], ["O", 0.3273, 0.3447, 0.7063], ["Zr", 0.1339, 0.8141, 0.8233], ["Zr", 0.0508, 0.0973, 0.8174], ["O", 0.5021, 0.2819, 0.8647], ["O", 0.2843, 0.8697, 0.731], ["O", 0.5388, 0.4065, 0.6089], ["O", 0.0772, 0.4837, 0.0242], ["Zr", 0.1573, 0.306, 0.0973], ["Zn", 0.2572, 0.9993, 0.5958], ["O", 0.871, 0.3618, 0.3718], ["Zr", 0.4639, 0.4437, 0.7851], ["Zr", 0.7155, 0.0722, 0.3637], ["Zn", 0.6198, 0.2469, 0.5917], ["O", 0.4784, 0.6411, 0.491], ["O", 0.7121, 0.6901, 0.6538], ["Zr", 0.8687, 0.7308, 0.5921], ["Zr", 0.1663, 0.7861, 0.407], ["O", 0.4998, 0.7889, 0.2681], ["Zr", 0.8649, 0.7861, 0.2807], ["O", 0.1579, 0.6146, 0.8304], ["O", 0.5227, 0.483, 0.2764], ["Zr", 0.9803, 0.5919, 0.8865], ["Zr", 0.8181, 0.1608, 0.0511], ["O", 0.5881, 0.9647, 0.4702], ["O", 0.892, 0.5384, 0.5731], ["O", 0.6337, 0.5049, 0.797], ["Zr", 0.9747, 0.9175, 0.0523], ["Zn", 0.6309, 0.1724, 0.8536], ["O", 0.0578, 0.9461, 0.6993], ["O", 0.7585, 0.2852, 0.93], ["Zn", 0.3073, 0.2147, 0.3376], ["O", 0.8407, 0.9412, 0.3766], ["O", 0.0033, 0.7638, 0.9546], ["O", 0.3338, 0.4181, 0.9279], ["Zr", 0.9621, 0.0015, 0.5343], ["Zn", 0.132, 0.0054, 0.2608], ["Zr", 0.3857, 0.7311, 0.6216], ["Zn", 0.1194, 0.5661, 0.6539], ["Zn", 0.8567, 0.5368, 0.4024], ["Zr", 0.4376, 0.4118, 0.1025], ["O", 0.6076, 0.0012, 0.2311], ["O", 0.2123, 0.14, 0.7191], ["O", 0.2799, 0.7957, 0.9561], ["O", 0.1391, 0.23, 0.9233], ["Zn", 0.3007, 0.7505, 0.1532], ["O", 0.1136, 0.9651, 0.9363], ["O", 0.3167, 0.1352, 0.5004], ["Zr", 0.6002, 0.6472, 0.3466], ["O", 0.0752, 0.2369, 0.4578], ["O", 0.5589, 0.4988, 0.9982], ["O", 0.6957, 0.706, 0.2004], ["O", 0.6851, 0.4932, 0.4331], ["Zn", 0.2399, 0.5584, 0.9729], ["O", 0.4081, 0.1016, 0.263], ["O", 0.5054, 0.8559, 0.7125], ["O", 0.3032, 0.378, 0.4348], ["O", 0.7766, 0.1887, 0.2329], ["Zr", 0.9774, 0.223, 0.2943], ["O", 0.2153, 0.6577, 0.2964], ["O", 0.2828, 0.4097, 0.1841], ["Zr", 0.941, 0.4784, 0.1575], ["O", 0.1156, 0.9769, 0.4451], ["O", 0.5641, 0.7924, 0.948], ["O", 0.5558, 0.28, 0.1595], ["O", 0.9939, 0.705, 0.7262], ["O", 0.8073, 0.8792, 0.1112], ["O", 0.0745, 0.3942, 0.2617]]}, "run_times": ["r²SCAN and HSE06 on the channel's crystal in our DFT code (8 atoms): 8 s on 16 vCPUs (Intel Xeon).", "melt, quench and vibrations of the glass with PET-MAD, 6 runs (108 atoms): 2,171 to 2,923 s each on 4 vCPUs (AMD EPYC).", "r²SCAN relaxation of the glass in our DFT code, 6 runs (108 atoms): 255 to 839 s each on 16 vCPUs (Intel Xeon).", "levels of the glass in our DFT code, once with HSE06 and twice with dielectric-dependent PBE0, 6 runs (108 atoms): 360 to 700 s each on 16 vCPUs (Intel Xeon).", "melt and quench of the insulator on the channel with PET-MAD, 10 runs (280 atoms): 532 to 2,054 s each on 16 vCPUs (AMD EPYC, Intel Xeon).", "r²SCAN relaxation of the stack in our DFT code, 10 runs (376 atoms): 250 to 514 s each on 16 vCPUs (Intel Xeon)."]}